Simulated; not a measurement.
{"formula": "CaNiOTe", "space_group": "P2_1/m", "property": "relaxed structure and formation energy", "method": {"name": "r²SCAN", "program": "dft", "known_error": "On compounds other than oxides and halides in our tests, it missed measured formation enthalpies by 0.06 eV per atom and volumes by 1.6% on average. Its competing phases and elements may have used any of our builds. Put on one zero, their energies agreed within 0.13 meV per atom in nine of ten, but about one magnetic run in fifty ended in another state."}, "notes": ["The values with spin–orbit coupling rest on a further run, with no atom moved and the spins started along c. All the others leave it out.", "The hull is built from a list of measured and predicted phases of these elements, in the same method. Most of those were relaxed by a learned potential and then loosely by DFT, which in a few left the potential's cell as it was.", "In our tests the cohesive energies of 22 transition metals missed by 0.4 eV per atom on average, and a compound carries its elements' errors in proportion.", "Our list of phases has no other structure of this formula, so none was compared.", "Its gap is called direct or indirect in the zone of the magnetic cell, which is twice as large as the crystal's primitive cell and folds its bands.", "r²SCAN can choose the wrong magnetic order, or give one to a crystal that really has none."], "caution": "Some of these results are doubtful; see the notes after them.", "values": {"formation_energy_eV_per_atom": -1.51, "energy_above_hull_meV_per_atom": 198, "cohesive_energy_eV_per_atom": 4.47, "band_gap_eV": 0.38, "gap_is_direct": false, "least_direct_gap_eV": 0.75, "density_g_per_cm3": 5.45, "volume_Å3_per_atom": 18.46, "magnetic_order": "antiferromagnetic", "kind_of_order_is_decided_in_this_method": true, "net_moment_μB_per_formula_unit": 0.0, "formation_energy_with_spin_orbit_eV_per_atom": -1.506, "band_gap_with_spin_orbit_eV": 0.3, "dimensions_of_bonding": 3, "is_polar": false, "nearest_neighbours_Å": {"Ni–O": 1.95, "Ca–O": 2.27, "Ni–Te": 2.55}, "neighbours": {"Ca": "4 O (2 at 2.27 and 2 at 2.31 Å), 4 Ca (2 at 3.15 and 2 at 3.16 Å), 2 Ni at 3.15 Å and 2 Te at 3.18 and 3.21 Å [CaO₄Te₂ octahedron, angles 79 to 123°; 2 more Te at 4.03 Å]", "Ni": "1 O at 1.95 Å and 5 Te (1 at 2.55, 2 at 2.97 and 2 at 3.12 Å) [NiOTe₅ octahedron, uneven bonds, angles 83 to 99°]", "O": "1 Ni at 1.95 Å and 4 Ca (2 at 2.27 and 2 at 2.31 Å)", "Te": "5 Ni (1 at 2.55, 2 at 2.97 and 2 at 3.12 Å) and 2 Ca at 3.18 and 3.21 Å"}, "lowest_mixture_of_other_formulas": [{"formula": "CaO", "space_group": "Fm-3m", "share_of_atoms": 0.5, "formation_energy_eV_per_atom": -3.219, "structure_is_from": "the Materials Project"}, {"formula": "Ni3Te4", "space_group": "Fd-3m", "share_of_atoms": 0.292, "formation_energy_eV_per_atom": -0.221, "structure_is_by_analogy": true}, {"formula": "Ni3Te2", "space_group": "R32", "share_of_atoms": 0.208, "formation_energy_eV_per_atom": -0.162, "structure_is_by_analogy": true}], "energy_above_that_mixture_meV_per_atom": 198}, "structure": {"cell": {"a": 4.052, "b": 4.509, "c": 8.083, "beta": 90}, "sites": [["Ca", "2e", 0.2486, 0.25, 0.4464], ["Ni", "2e", 0.7269, 0.25, 0.8254], ["O", "2e", 0.7485, 0.25, 0.5838], ["Te", "2e", 0.7444, 0.25, 0.1407]], "relaxed_in": "r²SCAN", "before_relaxation": {"source": "a calculated one from the Open Quantum Materials Database", "space_group": "P4/nmm", "origin_choice": 2, "cell": {"a": 3.949, "c": 11.462}, "sites": [["Ca", "2c", 0.25, 0.25, 0.0836], ["Ni", "2c", 0.25, 0.25, 0.6024], ["O", "2a", 0.75, 0.25, 0], ["Te", "2c", 0.25, 0.25, 0.3663]]}}, "notes_on_the_results": {"notes": ["DFT reaches this structure both by itself and after a learned potential has taken the relaxation's first steps. Its relaxation looked for no distortion of lower symmetry, except any that an order of spins or orbitals brings. A separate calculation of its harmonic phonons, in the same method, gave an imaginary mode. That may mean that the crystal would distort at 0 K, but in a metal or a magnet it can also be only an error of that calculation. These values are for the structure as given.", "The crystal's relaxation began in space group P4/nmm with 8 atoms in the primitive cell, and didn't keep that symmetry.", "Through its 4 O and 2 Te, Ca shares faces with 2 Ni, edges with 6 Ca, and corners with 2 Ca (Ca–O–Ca 168°) and 8 Ni. Through its 1 O and 5 Te, Ni shares faces with 2 Ca, edges with 8 Ni, and corners with 8 Ca and 4 Ni (Ni–Te–Ni 169°).", "The formation energy is relative to fcc Ca, ferromagnetic fcc Ni, O₂ molecules and trigonal Te.", "The Ni₃Te₂ in the mixture lies 14 meV per atom below a measured form, which is in space group P2_1/m (COD 1533591).", "Without a U, the gap in r²SCAN of a compound with moments on an open d shell can be several times too narrow."]}, "run_times": {"relaxation_and_ground_state": ["The learned potential PET-OMat, first guess at the structure, which DFT may not use (8 atoms): 9 s on 4 vCPUs (AMD EPYC).", "r²SCAN single point, 28 runs: from 11 s (8 atoms, 243 k-points, light settings) to 53 s (8 atoms, 486 k-points, spin-polarised) on 4 vCPUs (AMD EPYC), summing to 11 min.", "r²SCAN single point, 13 runs (spin-polarised): from 7 s (16 atoms, 96 k-points, light settings) to 51 s (16 atoms, 300 k-points) on 16 vCPUs (AMD EPYC), summing to 4.9 min.", "r²SCAN relaxation, 10 runs (spin-polarised): from 12 s (16 atoms, 64 k-points, 3 steps) to 2.2 min (16 atoms, 120 k-points, 20 steps) on 16 vCPUs (AMD EPYC), summing to 8.8 min.", "r²SCAN relaxation (8 atoms, 100 k-points, spin-polarised, 6 steps): 35 s on 4 vCPUs (AMD EPYC).", "r²SCAN single point with band energies, 4 runs (16 atoms, spin-polarised): from 12 s (48 k-points, bands at 16 k-points) to 50 s (140 k-points, bands at 137 k-points) on 16 vCPUs (AMD EPYC), summing to 1.9 min.", "r²SCAN+SOC single point with band energies (16 atoms, 48 k-points, bands at 16 k-points): 3.3 min on 16 vCPUs (AMD EPYC).", "Together these used 5.8 vCPU-hours."]}}